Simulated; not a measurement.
{"series": "A free film of monoclinic (P2₁/c) Hf0.5Zr0.5O2 with (-111) faces, 2 layers of cations thick, bare", "what_changes": "the strain", "about": "These values are gathered from the members' own records, and the series may have further members that aren't given here. A pair of members is compared in the methods that have both. The methods disagree on it if two put it in opposite orders, each by more than any stated margin, and it's otherwise too close to tell if one is within that margin. Signs are counted likewise. A percentage is null where the mean size is within the margin. Agreement between methods doesn't show that they're right.", "quantities": [{"quantity": "the mean surface energy of its two faces, in J/m²", "methods_and_checks": ["Single points, in VASP unless another code is named, on r²SCAN+rVV10 structures that the learned potential PET-MAD searched, at 0 K with static nuclei. One-shot HSE06 is HSE06's energy and levels on r²SCAN+rVV10's orbitals, without self-consistency. r²SCAN+rVV10's bare surface energies, as means over Wulff shapes, against 17 measured on oxides, nearly all by calorimetry on powders: 28% off on average (our mark is 25%), and 7 are too large in size; the changes between them are 79% off (mark 50%), and 37 of 49 go the right way. This missed our marks. The measurements disagree too: monoclinic ZrO2 has 3.45 J/m² by its heat of solution (Radha et al., 2009), and 1.93 by that of adsorbing water (Drazin and Castro, 2015). r²SCAN+rVV10's shifts of the outer atoms, against 18 from diffraction on TiO2, Al2O3, MgO and ZnO: 64% off on average (our mark is 40%), and 12 are too large in size; 16 of 18 have the right sign. This missed our marks. A search with twice the effort, from another seed, found a lower form, by over 0.02 J/m², in 0 of 40 bare films that keep their phase. The largest gain was 0.00 J/m², or 0% of their mean surface energy. The records give the forms so found, but a film with no such start may have missed as much."], "members": [{"member": "at its crystal's own lattice", "r²SCAN+rVV10": 1.384, "r²SCAN": 1.166, "PBEsol": 1.099, "LDA": 1.312, "one-shot HSE06": 1.054, "HSE06": 1.052}, {"member": "with its lattice free", "r²SCAN+rVV10": 1.304, "r²SCAN": 1.104, "PBEsol": 1.023, "LDA": 1.194, "one-shot HSE06": 0.979, "HSE06": 0.977}], "agreement": {"margin": 0.02, "all methods": {"on_each_member's_sign": {"agree": 2, "disagree": 0}, "on_each_pair's_order": {"agree": 1, "disagree": 0}}, "r²SCAN against r²SCAN+rVV10": {"on_each_member's_sign": {"agree": 2, "disagree": 0}, "on_each_pair's_order": {"agree": 1, "disagree": 0}, "mean_difference": -0.209, "mean_absolute_difference_as_percent_of_the_mean_size": 15.6, "mean_absolute_difference_in_changes_between_members_as_percent_of_their_mean_size": 22.5}, "PBEsol against r²SCAN+rVV10": {"on_each_member's_sign": {"agree": 2, "disagree": 0}, "on_each_pair's_order": {"agree": 1, "disagree": 0}, "mean_difference": -0.283, "mean_absolute_difference_as_percent_of_the_mean_size": 21.1, "mean_absolute_difference_in_changes_between_members_as_percent_of_their_mean_size": 5.0}, "LDA against r²SCAN+rVV10": {"on_each_member's_sign": {"agree": 2, "disagree": 0}, "on_each_pair's_order": {"agree": 1, "disagree": 0}, "mean_difference": -0.091, "mean_absolute_difference_as_percent_of_the_mean_size": 6.8, "mean_absolute_difference_in_changes_between_members_as_percent_of_their_mean_size": 47.5}, "one-shot HSE06 against r²SCAN+rVV10": {"on_each_member's_sign": {"agree": 2, "disagree": 0}, "on_each_pair's_order": {"agree": 1, "disagree": 0}, "mean_difference": -0.327, "mean_absolute_difference_as_percent_of_the_mean_size": 24.4, "mean_absolute_difference_in_changes_between_members_as_percent_of_their_mean_size": 6.2}, "HSE06 against r²SCAN+rVV10": {"on_each_member's_sign": {"agree": 2, "disagree": 0}, "on_each_pair's_order": {"agree": 1, "disagree": 0}, "mean_difference": -0.329, "mean_absolute_difference_as_percent_of_the_mean_size": 24.5, "mean_absolute_difference_in_changes_between_members_as_percent_of_their_mean_size": 6.2}}}, {"quantity": "the film's energy over the compound's usual crystal, in meV per cation", "methods_and_checks": ["Single points, in VASP unless another code is named, on r²SCAN+rVV10 structures that the learned potential PET-MAD searched, at 0 K with static nuclei. One-shot HSE06 is HSE06's energy and levels on r²SCAN+rVV10's orbitals, without self-consistency. r²SCAN+rVV10's bare surface energies, as means over Wulff shapes, against 17 measured on oxides, nearly all by calorimetry on powders: 28% off on average (our mark is 25%), and 7 are too large in size; the changes between them are 79% off (mark 50%), and 37 of 49 go the right way. This missed our marks. The measurements disagree too: monoclinic ZrO2 has 3.45 J/m² by its heat of solution (Radha et al., 2009), and 1.93 by that of adsorbing water (Drazin and Castro, 2015). r²SCAN+rVV10's shifts of the outer atoms, against 18 from diffraction on TiO2, Al2O3, MgO and ZnO: 64% off on average (our mark is 40%), and 12 are too large in size; 16 of 18 have the right sign. This missed our marks. A search with twice the effort, from another seed, found a lower form, by over 0.02 J/m², in 0 of 40 bare films that keep their phase. The largest gain was 0.00 J/m², or 0% of their mean surface energy. The records give the forms so found, but a film with no such start may have missed as much."], "members": [{"member": "at its crystal's own lattice", "r²SCAN+rVV10": 949.7, "r²SCAN": 799.8, "PBEsol": 753.8, "LDA": 900.4, "one-shot HSE06": 723.1, "HSE06": 721.5}, {"member": "with its lattice free", "r²SCAN+rVV10": 894.8, "r²SCAN": 757.4, "PBEsol": 701.8, "LDA": 819.4, "one-shot HSE06": 671.4, "HSE06": 670.3}], "agreement": {"margin": 7.0, "all methods": {"on_each_member's_sign": {"agree": 2, "disagree": 0}, "on_each_pair's_order": {"agree": 1, "disagree": 0}}, "r²SCAN against r²SCAN+rVV10": {"on_each_member's_sign": {"agree": 2, "disagree": 0}, "on_each_pair's_order": {"agree": 1, "disagree": 0}, "mean_difference": -144.0, "mean_absolute_difference_as_percent_of_the_mean_size": 15.6, "mean_absolute_difference_in_changes_between_members_as_percent_of_their_mean_size": 22.8}, "PBEsol against r²SCAN+rVV10": {"on_each_member's_sign": {"agree": 2, "disagree": 0}, "on_each_pair's_order": {"agree": 1, "disagree": 0}, "mean_difference": -194.0, "mean_absolute_difference_as_percent_of_the_mean_size": 21.1, "mean_absolute_difference_in_changes_between_members_as_percent_of_their_mean_size": 5.3}, "LDA against r²SCAN+rVV10": {"on_each_member's_sign": {"agree": 2, "disagree": 0}, "on_each_pair's_order": {"agree": 1, "disagree": 0}, "mean_difference": -62.4, "mean_absolute_difference_as_percent_of_the_mean_size": 6.8, "mean_absolute_difference_in_changes_between_members_as_percent_of_their_mean_size": 47.5}, "one-shot HSE06 against r²SCAN+rVV10": {"on_each_member's_sign": {"agree": 2, "disagree": 0}, "on_each_pair's_order": {"agree": 1, "disagree": 0}, "mean_difference": -225.0, "mean_absolute_difference_as_percent_of_the_mean_size": 24.4, "mean_absolute_difference_in_changes_between_members_as_percent_of_their_mean_size": 5.8}, "HSE06 against r²SCAN+rVV10": {"on_each_member's_sign": {"agree": 2, "disagree": 0}, "on_each_pair's_order": {"agree": 1, "disagree": 0}, "mean_difference": -226.0, "mean_absolute_difference_as_percent_of_the_mean_size": 24.5, "mean_absolute_difference_in_changes_between_members_as_percent_of_their_mean_size": 6.7}}}, {"quantity": "the film's gap, in eV", "methods_and_checks": ["Single points, in VASP unless another code is named, on r²SCAN+rVV10 structures that the learned potential PET-MAD searched, at 0 K with static nuclei. One-shot HSE06 is HSE06's energy and levels on r²SCAN+rVV10's orbitals, without self-consistency. The crystals' ionisation energies in HSE06, one-shot or self-consistent, against 9 from photoemission on oxides and GaN: 7% off on average (our mark is 10%), and 3 are too large in size; the changes between them are 71% off (mark 50%), and 24 of 27 go the right way. This missed our marks. A search with twice the effort, from another seed, found a lower form, by over 0.02 J/m², in 0 of 40 bare films that keep their phase. The largest gain was 0.00 J/m², or 0% of their mean surface energy. The records give the forms so found, but a film with no such start may have missed as much. One-shot gaps are wider than self-consistent ones by 10% in TiO2, 32% in CeO2, and within 5% of them in our other compounds that had both."], "members": [{"member": "at its crystal's own lattice", "r²SCAN+rVV10": 4.25, "one-shot HSE06": 5.46, "HSE06": 5.35}, {"member": "with its lattice free", "r²SCAN+rVV10": 4.62, "one-shot HSE06": 5.84, "HSE06": 5.73}], "agreement": {"margin": 0.05, "all methods": {"on_each_member's_sign": {"agree": 2, "disagree": 0}, "on_each_pair's_order": {"agree": 1, "disagree": 0}}, "one-shot HSE06 against r²SCAN+rVV10": {"on_each_member's_sign": {"agree": 2, "disagree": 0}, "on_each_pair's_order": {"agree": 1, "disagree": 0}, "mean_difference": 1.21, "mean_absolute_difference_as_percent_of_the_mean_size": 27.4, "mean_absolute_difference_in_changes_between_members_as_percent_of_their_mean_size": 2.7}, "HSE06 against r²SCAN+rVV10": {"on_each_member's_sign": {"agree": 2, "disagree": 0}, "on_each_pair's_order": {"agree": 1, "disagree": 0}, "mean_difference": 1.1, "mean_absolute_difference_as_percent_of_the_mean_size": 24.9, "mean_absolute_difference_in_changes_between_members_as_percent_of_their_mean_size": 2.7}}}, {"quantity": "the crystal's ionisation energy through the film's faces, as their mean, in eV", "methods_and_checks": ["Single points, in VASP unless another code is named, on r²SCAN+rVV10 structures that the learned potential PET-MAD searched, at 0 K with static nuclei. One-shot HSE06 is HSE06's energy and levels on r²SCAN+rVV10's orbitals, without self-consistency. The crystals' ionisation energies in HSE06, one-shot or self-consistent, against 9 from photoemission on oxides and GaN: 7% off on average (our mark is 10%), and 3 are too large in size; the changes between them are 71% off (mark 50%), and 24 of 27 go the right way. This missed our marks. A search with twice the effort, from another seed, found a lower form, by over 0.02 J/m², in 0 of 40 bare films that keep their phase. The largest gain was 0.00 J/m², or 0% of their mean surface energy. The records give the forms so found, but a film with no such start may have missed as much. One-shot gaps are wider than self-consistent ones by 10% in TiO2, 32% in CeO2, and within 5% of them in our other compounds that had both."], "members": [{"member": "at its crystal's own lattice", "r²SCAN+rVV10": 7.02, "one-shot HSE06": 7.75, "HSE06": 7.72}, {"member": "with its lattice free", "r²SCAN+rVV10": 7.17, "one-shot HSE06": 7.9, "HSE06": 7.87}], "agreement": {"margin": 0.05, "all methods": {"on_each_member's_sign": {"agree": 2, "disagree": 0}, "on_each_pair's_order": {"agree": 1, "disagree": 0}}, "one-shot HSE06 against r²SCAN+rVV10": {"on_each_member's_sign": {"agree": 2, "disagree": 0}, "on_each_pair's_order": {"agree": 1, "disagree": 0}, "mean_difference": 0.73, "mean_absolute_difference_as_percent_of_the_mean_size": 10.3, "mean_absolute_difference_in_changes_between_members_as_percent_of_their_mean_size": 0.0}, "HSE06 against r²SCAN+rVV10": {"on_each_member's_sign": {"agree": 2, "disagree": 0}, "on_each_pair's_order": {"agree": 1, "disagree": 0}, "mean_difference": 0.7, "mean_absolute_difference_as_percent_of_the_mean_size": 9.9, "mean_absolute_difference_in_changes_between_members_as_percent_of_their_mean_size": 0.0}}}]}